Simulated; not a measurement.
{"formula": "Sc2Hf4Ga3N3", "space_group": "C2/c", "property": "relaxed structure and formation energy", "method": {"name": "r²SCAN", "program": "dft", "known_error": "On compounds other than oxides and halides in our tests, it missed measured formation enthalpies by 0.06 eV per atom and volumes by 1.6% on average. Its competing phases and elements may have used any of our builds. Put on one zero, their energies agreed within 0.13 meV per atom in nine of ten, but about one magnetic run in fifty ended in another state."}, "notes": ["The values with spin–orbit coupling rest on a further run, with no atom moved. All the others leave it out.", "The hull is built from a list of measured and predicted phases of these elements, in the same method. Most of those were relaxed by a learned potential and then loosely by DFT, which in a few left the potential's cell as it was.", "In our tests the cohesive energies of 22 transition metals missed by 0.4 eV per atom on average, and a compound carries its elements' errors in proportion.", "The states at the Fermi level are averaged over about 0.1 eV.", "A label such as Hf1 counts that element's sites, in the structure's order.", "Our list of phases has no other structure of this formula, so none was compared."], "values": {"formation_energy_eV_per_atom": -1.286, "energy_above_hull_meV_per_atom": 98, "cohesive_energy_eV_per_atom": 5.99, "band_gap_eV": 0.0, "states_at_fermi_level_per_eV_per_atom": 0.25, "unenhanced_sommerfeld_coefficient_mJ_per_K2_per_mol_of_atoms": 0.58, "density_g_per_cm3": 9.4, "volume_Å3_per_atom": 15.53, "magnetic_order": "none", "formation_energy_with_spin_orbit_eV_per_atom": -1.286, "band_gap_with_spin_orbit_eV": 0.0, "states_at_fermi_level_with_spin_orbit_per_eV_per_atom": 0.25, "dimensions_of_bonding": 3, "is_polar": false, "nearest_neighbours_Å": {"Hf–N": 2.21, "Sc–N": 2.25, "Hf–Ga": 2.87}, "neighbours": {"Sc": "3 N (2 at 2.25 and 1 at 2.26 Å), 3 Ga (1 at 2.94 and 2 at 2.95 Å), 8 Hf at 3.08 to 3.25 Å and 1 Sc at 3.11 Å", "Hf1 and Hf2": "3 N at 2.21 to 2.23 Å, 3 Ga at 2.87 to 2.88 Å, 5 Hf at 3.06 to 3.25 Å and 4 Sc at 3.08 to 3.25 Å", "Ga1 and Ga2": "4 Hf at 2.87 to 2.88 Å, 2 Sc at 2.94 to 2.95 Å and 4 Ga at 3.13 Å", "N1 and N2": "4 Hf at 2.21 to 2.23 Å and 2 Sc at 2.25 to 2.26 Å [NHf₄Sc₂ octahedron, angles 87 to 94°]"}, "lowest_mixture_of_other_formulas": [{"formula": "HfGa", "space_group": "I4_1/amd", "share_of_atoms": 0.5, "formation_energy_eV_per_atom": -0.604, "structure_is_by_analogy": true}, {"formula": "Sc5Hf3N8", "space_group": "R-3m", "share_of_atoms": 0.333, "formation_energy_eV_per_atom": -2.153, "structure_is_from": "Alexandria"}, {"formula": "Sc3HfN4", "space_group": "Cmmm", "share_of_atoms": 0.167, "formation_energy_eV_per_atom": -2.183, "structure_is_from": "Alexandria"}], "energy_above_that_mixture_meV_per_atom": 98}, "structure": {"cell": {"a": 9.689, "b": 5.596, "c": 14.121, "beta": 103.25}, "sites": [["Sc", "8f", 0.0512, 0.082, 0.9085], ["Hf", "8f", 0.1124, 0.4132, 0.0878], ["Hf", "8f", 0.2224, 0.4182, 0.4122], ["Ga", "4e", 0, 0.5617, 0.25], ["Ga", "8f", 0.178, 0.0942, 0.2508], ["N", "4c", 0.25, 0.25, 0], ["N", "8f", 0.084, 0.2516, 0.5]], "relaxed_in": "r²SCAN", "before_relaxation": {"source": "a calculated one from the Open Quantum Materials Database", "space_group": "C2/c", "cell": {"a": 9.686, "b": 5.598, "c": 14.191, "beta": 103.18}, "sites": [["Sc", "8f", 0.0515, 0.0817, 0.9092], ["Hf", "8f", 0.1125, 0.4137, 0.0879], ["Hf", "8f", 0.2223, 0.4185, 0.4122], ["Ga", "4e", 0, 0.5714, 0.25], ["Ga", "8f", 0.1739, 0.0919, 0.2507], ["N", "4c", 0.25, 0.25, 0], ["N", "8f", 0.0842, 0.2523, 0.5]]}}, "notes_on_the_results": {"notes": ["DFT reaches this structure both by itself and after a learned potential has taken the relaxation's first steps. No distortion of lower symmetry was looked for, except any that an order of spins or orbitals brings, so the crystal may be unstable against one.", "Through its 3 N, Sc shares edges with 1 Sc and 2 Hf, and corners with 1 Sc (Sc–N–Sc 180°) and 8 Hf. Through its 3 N, each Hf shares edges with 1 Sc and 2 Hf, and corners with 4 Sc and 5 Hf (Hf–N–Hf 92 to 180°). That count leaves out Ga.", "The formation energy is relative to hcp Sc (ferromagnetic in r²SCAN, unlike the real metal; the moments lower that metal by about 40 meV per Sc atom), hcp Hf, α-Ga and N₂ molecules.", "The HfGa in the mixture lies 29 meV per atom below a measured form, which is in space group Pbcm (COD 1522450).", "No lower state came from starting with parallel spins."]}, "run_times": {"relaxation_and_ground_state": ["The learned potential PET-MAD, first guess at the structure, which DFT may not use (24 atoms): 14 s on 4 vCPUs (Intel Xeon).", "r²SCAN single point, 6 runs (24 atoms): from 8 s (98 k-points, light settings) to 48 s (243 k-points) on 16 vCPUs, summing to 2.9 min.", "r²SCAN relaxation, 3 runs (24 atoms): from 25 s (42 k-points, 4 steps) to 71 s (243 k-points, 4 steps) on 16 vCPUs (Intel Xeon), summing to 2.6 min.", "r²SCAN single point with band energies (24 atoms, 144 k-points, bands at 164 k-points): 92 s on 16 vCPUs (Intel Xeon).", "r²SCAN single point with density of states (24 atoms, 54 k-points, 432-point k-mesh for the density of states): 48 s on 16 vCPUs (Intel Xeon).", "r²SCAN+SOC single point with density of states (24 atoms, 54 k-points, 432-point k-mesh for the density of states): 2.6 min on 16 vCPUs (Intel Xeon).", "Together these used 2.8 vCPU-hours."]}}